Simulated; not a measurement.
{"formula": "Sn5As4S", "space_group": "I4/mmm", "property": "Bader charges", "method": {"name": "r²SCAN, with Bader's analysis of the density", "program": "our DFT code", "known_error": "In our tests on over 100 crystals, our DFT code's and VASP's mean charges of an element differed by 0.01 e in the median, and by about 0.3 e at most, in perchlorates, where our DFT code's match a calculation with all the electrons."}, "notes": ["Sites are numbered by element in the order of the structure's list, and are given only where an element's atoms differ by 0.05 e or more.", "A Bader charge is not an oxidation state: in a salt it's usually smaller, and in an alloy it also counts how the atoms share the space.", "Our own script averages the atoms' charges, and gives any maximum of the density on a bond between two like atoms of a non-metal or metalloid to those atoms.", "Electrons between the atoms, as in an electride, count as an atom's unless the density has a maximum there.", "The values leave out spin–orbit coupling."], "values": {"mean_charges_e": {"Sn": 0.8, "As": -0.74, "S": -1.03}, "charges_of_unlike_sites_e": {"Sn1": 0.97, "Sn2": 0.73, "Sn3": 0.79}, "mean_basin_volumes_Å3": {"Sn": 21.9, "As": 25.9, "S": 25.6}}, "structure": {"cell": {"a": 4.062, "c": 28.93}, "sites": [["Sn", "2a", 0, 0, 0], ["Sn", "4e", 0, 0, 0.1998], ["Sn", "4e", 0, 0, 0.3989], ["As", "4e", 0, 0, 0.0996], ["As", "4e", 0, 0, 0.2999], ["S", "2b", 0, 0, 0.5]], "relaxed_in": "r²SCAN", "starting_structure": "a calculated one from the Alexandria database"}, "ground_state": {"method": "r²SCAN", "program": "our DFT code", "energy_above_hull_meV_per_atom": 52, "magnetic_order": "none"}, "run_times": {"this_property": ["Our DFT code, r²SCAN single point with Bader charges (10 atoms, 400 k-points): 24 s on 4 vCPUs (AMD EPYC)."]}}